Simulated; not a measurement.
{"formula": "Pb(AsF6)F", "space_group": "P-1", "property": "band gap under pressure", "method": {"name": "r²SCAN+rVV10, from cells of slightly less and more volume with the shape and atoms relaxed, at 0 K", "program": "dft", "known_error": "In our tests of r²SCAN on nine mostly stiff crystals without moments, the gap's dE/d ln V was on average 1.0 eV from the measured one and its dE/dP 7 meV per GPa, though a soft crystal's error per GPa can be many times that."}, "notes": ["Its molecules, chains or layers are only weakly bound to one another, so the modulus, and any slope per GPa, is rough.", "The slopes leave out spin–orbit coupling, which can change them.", "The remaining notes are on the crystal's structure and ground state.", "Without spin–orbit coupling, the gap in r²SCAN+rVV10 of a halide of Tl or Pb is typically about 10% too narrow.", "With spin–orbit coupling a gap in r²SCAN+rVV10 is usually too narrow, so it needn't be nearer the real one than the gap without."], "values": {"gap_slope_with_pressure_meV_per_GPa": -65.8, "gap_slope_with_log_volume_eV": 2.63, "least_direct_gap_slope_with_log_volume_eV": 2.51, "hydrostatic_bulk_modulus_GPa": 39.9}, "structure": {"cell": {"a": 4.608, "b": 7.194, "c": 7.355, "alpha": 106.36, "beta": 101.82, "gamma": 90.48}, "sites": [["Pb", "2i", 0.1753, 0.3466, 0.2914], ["As", "2i", 0.3508, 0.1868, 0.7858], ["F", "2i", 0.0702, 0.063, 0.8395], ["F", "2i", 0.1261, 0.185, 0.563], ["F", "2i", 0.2106, 0.4062, 0.8941], ["F", "2i", 0.2807, 0.5753, 0.5892], ["F", "2i", 0.3684, 0.6877, 0.2668], ["F", "2i", 0.4266, 0.8002, 0.9886], ["F", "2i", 0.4831, 0.9678, 0.6798]], "relaxed_in": "r²SCAN+rVV10", "starting_structure": "a measured one from the Crystallography Open Database"}, "ground_state": {"method": "r²SCAN+rVV10", "program": "dft", "energy_above_hull_meV_per_atom": 0, "band_gap_eV": 5.01, "band_gap_with_spin_orbit_eV": 4.88, "magnetic_order": "none"}, "notes_on_the_results": {"notes": ["With 2% less and more volume (steps of 0.02 in ln V), and the shape and atoms relaxed, the pressure changes by +0.87 and −0.73 GPa, which is a bulk modulus of 39.9 GPa. Each 1% of volume changes a by 0.29%, b by 0.23% and c by 0.38%, and the angles too.", "The r²SCAN+rVV10 gap changes by −53 meV when squeezed and by +52 meV when stretched, so dE/d ln V is 2.63 eV and dE/dP is −65.8 meV per GPa.", "The least direct gap changes by −51 meV when squeezed and by +50 meV when stretched, so its dE/d ln V is 2.51 eV and its dE/dP is −62.9 meV per GPa."]}, "run_times": {"this_property": ["r²SCAN+rVV10 relaxation in a fixed cell, 11 runs (18 atoms, 200 k-points): from 13 s (1 step) to 62 s (5 steps) on 16 vCPUs (AMD EPYC), summing to 6.6 min.", "r²SCAN+rVV10 single point with band energies, 3 runs (18 atoms, 45 k-points, bands at 81 k-points): 11 to 12 s each on 16 vCPUs (AMD EPYC), summing to 34 s.", "Together these used 1.9 vCPU-hours."]}}